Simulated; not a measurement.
{"formula": "C11H16Cl2N2OPd", "space_group": "C2", "property": "spin–orbit splittings at the band edges", "method": {"name": "r²SCAN with spin–orbit coupling", "program": "dft", "known_error": "In our tests on 11 semiconductors with no atom heavier than tellurium, r²SCAN's split-off energies were typically 5% under the measured ones (in Carrier and Wei, arXiv:cond-mat/0403409), while its gaps are usually too narrow, and its spin splittings have had only one test against measurement (Sakano et al., arXiv:1205.3005)."}, "notes": ["The bands, and so the gap, were made self-consistent with spin–orbit coupling, with no atom moved.", "Coordinates of k are in the reciprocal axes of the conventional cell.", "The remaining notes are on the crystal's structure and ground state.", "In a crystal of molecules, the gap in r²SCAN+rVV10 was typically 35 to 45% narrower than by G₀W₀ in our tests."], "values": {"r²SCAN_gap_without_the_coupling_eV": 2.52, "r²SCAN_gap_with_the_coupling_eV": 2.49, "valence_top_at": "near k = (0, 0, 0.17)", "conduction_bottom_at": "zone-boundary point k = (0, 1, 0.5)", "valence_spin_splitting_meV": 2, "valence_spin_splitting_coefficient_α_eV_Å": "under 0.05", "conduction_spin_splitting_meV": 0, "conduction_spin_splitting_coefficient_α_eV_Å": "under 0.05"}, "structure": {"cell": {"a": 7.956, "b": 18.548, "c": 8.896, "beta": 100.46}, "sites": [["N", "4c", 0.1775, 0, 0.3365], ["N", "4c", 0.2368, 0.1407, 0.3858], ["H", "4c", -0.0186, 0.0501, 0.1765], ["H", "4c", 0.0424, 0.3427, 0.3759], ["H", "4c", 0.022, 0.339, 0.8235], ["H", "4c", 0.0127, 0.8837, 0.1776], ["H", "4c", 0.0583, 0.5307, 0.8417], ["H", "4c", 0.063, 0.4657, 0.6164], ["H", "4c", 0.0761, 0.9672, 0.3455], ["H", "4c", 0.0942, 0.2723, 0.7085], ["H", "4c", 0.1073, 0.7976, 0.1698], ["H", "4c", 0.1221, 0.4478, 0.9363], ["H", "4c", 0.1389, 0.8112, 0.6507], ["H", "4c", 0.1616, 0.8698, 0.0573], ["H", "4c", 0.1739, 0.7182, 0.4546], ["H", "4c", 0.1797, 0.153, 0.0039], ["H", "4c", 0.2116, 0.7773, 0.9274], ["H", "4c", 0.2409, 0.8642, 0.4068], ["Pd", "4c", 0.2261, 0.0591, 0.5332], ["C", "4c", 0.0648, 0.3297, 0.7149], ["C", "4c", 0.1212, 0.0481, 0.2021], ["C", "4c", 0.1311, 0.8556, 0.1684], ["C", "4c", 0.1544, 0.4877, 0.8564], ["C", "4c", 0.1771, 0.4557, 0.7022], ["C", "4c", 0.1853, 0.7578, 0.6857], ["C", "4c", 0.1938, 0.1225, 0.2373], ["C", "4c", 0.2049, 0.7074, 0.576], ["C", "4c", 0.2108, 0.1705, 0.1219], ["C", "4c", 0.2214, 0.3752, 0.7039], ["C", "4c", 0.2272, 0.7391, 0.8391], ["O", "4c", 0.1798, 0.0157, 0.0798], ["Cl", "4c", 0.2171, 0.956, 0.6779], ["Cl", "4c", 0.212, 0.6303, 0.2513]], "relaxed_in": "r²SCAN+rVV10", "starting_structure": "a measured one from the Crystallography Open Database"}, "ground_state": {"method": "r²SCAN+rVV10", "program": "dft", "energy_above_hull_meV_per_atom": 193, "magnetic_order": "none"}, "notes_on_the_results": {"notes": ["Without the coupling, neither edge is a threefold level that lies clear of the other bands, so no split-off energy is given.", "Spins at the valence edge: the band's two branches lie 1.9 meV apart. The edge lies 0.120 Å⁻¹ from Γ, where time reversal makes them meet, and under 1 meV higher than the band there. Near Γ they have no splitting that is linear in k, or one with a coefficient under 0.05 eV Å. The fit gives about 0.032, which is too small to be resolved here.", "Spins at the conduction edge: the band's two branches lie within 1 meV of each other. Near the zone-boundary point k = (0, 1, 0.5) they have no splitting that is linear in k, or one with a coefficient under 0.05 eV Å. The fit gives about 0.010, which is too small to be resolved here.", "The remaining notes are on the crystal's structure and ground state.", "Its volume ends 6% smaller than in the measured structure from which it began. The calculation leaves out thermal and zero-point expansion."]}, "run_times": {"this_property": ["r²SCAN single point, 2 runs (66 atoms): 25 s (20 k-points) and 46 s (60 k-points) on 16 vCPUs (Intel Xeon).", "r²SCAN single point with band energies, 2 runs (66 atoms, 20 k-points): 26 s (bands at 49 k-points) and 43 s (bands at 26 k-points) on 16 vCPUs.", "r²SCAN+SOC single point with band energies (66 atoms, 20 k-points, with a search for the band edges over many further k-points): 4.9 min on 16 vCPUs (Intel Xeon).", "Together these used 1.9 vCPU-hours."]}}